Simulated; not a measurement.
{"formula": "RuB2", "space_group": "Pmmn", "property": "lattice thermal conductivity", "of": {"temperature_K": 300}, "method": {"name": "the phonons' Boltzmann equation with three-phonon, four-phonon and isotope scattering but none by electrons, and wave-like tunnelling between branches, on forces from r²SCAN", "program": "The DFT code, phono3py 4.13 and FourPhonon 1.3, with our own scripts for the force constants", "known_error": "In our test on six metals, against the lattice's part in published calculations that have the electrons' scattering, three came within 15% and three were about 2 to 4 times too high, and four carbides and nitrides that we checked for their high values were 4 to 9 times too high."}, "notes": ["The conductivity is a mean over directions, for the perfect lattice as it is at 0 K, whether or not that survives to this temperature.", "The force constants were fitted to the forces in 156 randomly displaced supercells, without the long-range forces of Born charges, which need a gap.", "In r²SCAN the crystal has no gap, or one of under 0.1 eV. Heat that electrons carry, which is most of a good metal's, is left out, and so is their scattering of phonons. In our test, InAs, InSb and black phosphorus, whose calculated gaps are under 0.1 eV, came within 13% of their measured conductivities. Cu, TiC and θ-TaN came within 15% of the lattice's part in published calculations that have that scattering, but W was 4 times as high. Al was about 2 to 3.5 times as high as published even without it.", "The strongest bonds set the cubic forces' share, which says little of a loosely held atom.", "The carriers' medians are weighted by the heat that each mode carries, and that of the free path needn't be the product of the other two. These medians follow whichever modes still carry the heat, so more scattering can raise them.", "Branches are counted from the lowest at each wavevector.", "The phonons' mesh has 2,057 wavevectors, and a listed mode's share of the heat is that of all its equivalent wavevectors together. The modes nearest Γ also stand for the longer waves that the mesh misses, so their shares, and those of the lowest frequencies, depend on the mesh.", "The grains' walls are taken to scatter every phonon.", "The heat capacity and the diffusivity too are the vibrations' alone.", "The supercells' electrons are smeared by 0.2 eV, which weakens any anomaly that comes from the Fermi surface.", "Wavevectors q are in the reciprocal axes of the conventional cell."], "caution": "The crystal's structure or ground state is in some doubt; see the notes after the results.", "structure": {"origin_choice": 2, "cell": {"a": 2.867, "b": 4.644, "c": 4.038}, "sites": [["Ru", "2a", 0.25, 0.25, 0.1532], ["B", "4e", 0.25, 0.054, 0.6374]], "relaxed_in": "r²SCAN", "starting_structure": "a measured one from the Crystallography Open Database"}, "values": {"conductivity_W_per_m_K": 42, "conductivity_by_axis_W_per_m_K": {"a": 60, "b": 34, "c": 32}, "isotopically_pure_conductivity_W_per_m_K": 53, "conductivity_in_100_nm_grains_W_per_m_K": 23, "lattice_thermal_diffusivity_mm2_per_s": 14, "isochoric_heat_capacity_MJ_per_m3_K": 3.01, "heat_carriers": {"median_free_path_nm": 76, "median_speed_km_per_s": 3.8, "median_lifetime_ps": 20, "percent_of_heat_capacity_that_carries_half_the_heat": 2.9}, "frequency_below_which_heat_is_carried_cm-1": {"50%": 132, "90%": 216}, "percent_of_heat_by_frequency_cm-1": {"0 to 75": 16, "75 to 100": 12, "100 to 125": 16, "125 to 150": 18, "150 to 175": 15, "175 to 200": 10, "200 to 225": 5, "225 to 250": 4, "over 250": 4}, "percent_of_heat_by_branch": {"1": 29, "2": 26, "3": 30, "4": 8, "5": 3, "6": 1, "7 to 18": 3}, "modes_that_carry_the_most_heat": [{"branch": 3, "at": "q = (1/17, 0, 1/11)", "equivalent_wavevectors": 4, "frequency_cm-1": 80, "speed_km_per_s": 7.6, "lifetime_ps": 54, "percent_of_heat": 1.9}, {"branch": 3, "at": "q = (1/17, 0, 0)", "equivalent_wavevectors": 2, "frequency_cm-1": 53, "speed_km_per_s": 7.6, "lifetime_ps": 92, "percent_of_heat": 1.8}, {"branch": 3, "at": "q = (0, 1/11, 0)", "equivalent_wavevectors": 2, "frequency_cm-1": 55, "speed_km_per_s": 8.1, "lifetime_ps": 81, "percent_of_heat": 1.6}, {"branch": 3, "at": "q = (0, 0, 1/11)", "equivalent_wavevectors": 2, "frequency_cm-1": 72, "speed_km_per_s": 9.2, "lifetime_ps": 42, "percent_of_heat": 1.3}, {"branch": 3, "at": "q = (1/17, 1/11, 0)", "equivalent_wavevectors": 4, "frequency_cm-1": 78, "speed_km_per_s": 7.7, "lifetime_ps": 37, "percent_of_heat": 1.2}, {"branch": 3, "at": "q = (1/17, 1/11, 1/11)", "equivalent_wavevectors": 8, "frequency_cm-1": 96, "speed_km_per_s": 7.0, "lifetime_ps": 24, "percent_of_heat": 1.2}, {"branch": 3, "at": "q = (2/17, 1/11, 1/11)", "equivalent_wavevectors": 8, "frequency_cm-1": 124, "speed_km_per_s": 6.1, "lifetime_ps": 32, "percent_of_heat": 1.0}, {"branch": 2, "at": "q = (0, 1/11, 1/11)", "equivalent_wavevectors": 4, "frequency_cm-1": 55, "speed_km_per_s": 5.3, "lifetime_ps": 58, "percent_of_heat": 1.0}], "heat_capacity_weighted_anharmonic_linewidth_percent_of_frequency": 0.39, "cubic_forces_at_classical_thermal_displacements_percent_of_harmonic": 14, "four_phonon_percent_of_heat_carrying_phonons_scattering": 5, "tunnelling_percent_of_conductivity": 0}, "ground_state": {"method": "r²SCAN", "program": "dft", "energy_above_hull_meV_per_atom": 0, "magnetic_order": "none"}, "notes_on_the_results": {"notes": ["The conductivity would be 6% higher without four-phonon scattering, and 4% lower in the relaxation-time approximation.", "Our own correction for the longest sound waves, which phono3py's mesh samples poorly, gives 7% of the conductivity.", "A separate calculation of its harmonic spectrum, by frozen waves, found no imaginary mode at its own wavevectors.", "The remaining notes are on the crystal's structure and ground state.", "Learned potentials relaxed some other structures of this formula and put them higher, and DFT didn't calculate them, so one may still be lower."]}, "run_times": {"this_property": ["Drawing of randomly displaced supercells: 1 s on 4 vCPUs (Intel Xeon).", "r²SCAN single point, 150 runs: from 4 s (18 atoms, 108 k-points) to 47 s (30 atoms, 72 k-points) on 16 vCPUs, summing to 38 min.", "r²SCAN single point, 10 runs (18 atoms, 100 k-points): 19 to 32 s each on 4 vCPUs (Intel Xeon), summing to 4.1 min.", "phono3py and FourPhonon, phonon Boltzmann transport with three-phonon scattering and randomly sampled four-phonon processes, after a fit of force constants to given forces (6 atoms, 2,057 three-phonon q-points): 1.9 min on 16 vCPUs (AMD EPYC).", "Together these used 11 vCPU-hours."]}}